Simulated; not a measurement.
{"material": "amorphous B₀.₅Ga₀.₅O₀.₉₁N₀.₃₉ on Ge", "family": "amorphous insulators on silicon, germanium and other cubic channels", "design": {"channel": "Ge", "host": "B", "guest": "Ga", "share": 0.5, "nitrogen": 0.3}, "what": "one cell of amorphous B₀.₅Ga₀.₅O₀.₉₁N₀.₃₉", "formula": "Ga29B29N22O54", "method": "Quenched from the melt with the learned potential PET-MAD, which also gave the vibrations, and relaxed with its cell in r²SCAN (our DFT code). The gap with vibrations is from one snapshot, so its difference from the gap at rest is noisy. A gap is at Γ. It passes over one filled level for every 20 anions, and up to as many empty ones that are spread over fewer than ten atoms. The optical permittivity is from r²SCAN in VASP.", "check_against_measurements": {"summary": "This method failed its check, against internal photoemission from one group on 12 channels and photoemission from seven groups on silicon. Between channels, a change in the insulator's conduction edge over the channel's valence edge was 0.68 eV off (root mean square), where 0.5 was allowed and predicting no change gives 0.70. A change of insulator was 0.69 eV off for electrons, against 0.64, and 0.87 for holes, against 0.92. Without silica, both were about twice as far off as predicting no change. Against internal photoemission, the conduction edges of insulators other than silica lay 0.5 eV too low on silicon, on average, and 0.5 eV too high on germanium. Barriers for holes were 0.7 eV too high on average, and Al₂O₃'s and HfO₂'s on silicon 0.9 to 2.3 eV too high. Nine of the alloy channels weren't compared, SiGe among them. The channel's gap, which the barrier for electrons subtracts, is unchecked, as are the density, the permittivity and the bonds.", "properties": {}}, "caveats": ["By our own rule, a cell is partly crystallised if its cations' strongest Bragg peak is over half a perfect crystal's. Glassy ones have 0.15 to 0.4 of it, and some lie between.", "The hybrid's gaps of these glasses can miss those of real films by about 2 eV either way. Silica's is 9.9 eV against a measured 8.9 (Afanas'ev and Stesmans, 2000)."], "quench_ps": 13.8, "partly_crystallised": false, "density_g_cm3": 3.02, "optical_permittivity_zz": 2.803, "gap_ev": {"r2scan": 3.251, "hse06": 4.264, "dielectric_dependent_pbe0": 5.978, "dielectric_dependent_pbe0_with_vibrations": 5.503}, "cations": {"B": {"anions_around": 2.862, "median_bond_angstrom": 1.382}, "Ga": {"anions_around": 4.069, "median_bond_angstrom": 1.901}}, "largest_force_left_ev_angstrom": 0.365, "structure_from_learned_potential": {"lattice_angstrom": [[12.377, 0.0, 0.0], [0.0, 12.377, 0.0], [0.0, 0.0, 12.377]], "sites_fractional": [["O", 0.6869, 0.0516, 0.4768], ["O", 0.8863, 0.8826, 0.2007], ["N", 0.3055, 0.7963, 0.5358], ["Ga", 0.3719, 0.5239, 0.9499], ["O", 0.9877, 0.9271, 0.6496], ["B", 0.8863, 0.6257, 0.3909], ["B", 0.919, 0.9993, 0.6213], ["O", 0.4298, 0.6042, 0.8387], ["O", 0.0999, 0.9768, 0.2573], ["O", 0.0067, 0.6217, 0.8814], ["O", 0.8194, 0.2839, 0.0994], ["B", 0.1114, 0.2986, 0.005], ["B", 0.7713, 0.1083, 0.5225], ["O", 0.1043, 0.9659, 0.9129], ["B", 0.1171, 0.0018, 0.1549], ["B", 0.0447, 0.9067, 0.9862], ["O", 0.6469, 0.5518, 0.2139], ["B", 0.3283, 0.4031, 0.3118], ["N", 0.6933, 0.7928, 0.3042], ["Ga", 0.1321, 0.0094, 0.3947], ["B", 0.7377, 0.3038, 0.0129], ["O", 0.0115, 0.6925, 0.6332], ["O", 0.4115, 0.8063, 0.94], ["O", 0.1914, 0.0587, 0.1039], ["O", 0.8431, 0.6204, 0.9551], ["B", 0.9524, 0.4534, 0.7349], ["N", 0.3246, 0.6059, 0.5994], ["O", 0.8982, 0.8493, 0.4573], ["Ga", 0.4676, 0.1749, 0.2632], ["O", 0.6568, 0.5843, 0.9394], ["O", 0.2697, 0.5897, 0.0855], ["O", 0.1234, 0.3299, 0.899], ["B", 0.2856, 0.6817, 0.5264], ["Ga", 0.4339, 0.9676, 0.4229], ["Ga", 0.6, 0.5016, 0.064], ["O", 0.9851, 0.6288, 0.4369], ["O", 0.4507, 0.4049, 0.59], ["N", 0.2458, 0.8288, 0.0389], ["Ga", 0.115, 0.3636, 0.6455], ["B", 0.1985, 0.4017, 0.8543], ["Ga", 0.4858, 0.8784, 0.8216], ["Ga", 0.8431, 0.8275, 0.3295], ["Ga", 0.1882, 0.7178, 0.117], ["N", 0.4794, 0.5899, 0.0534], ["O", 0.4577, 0.1095, 0.4], ["B", 0.3712, 0.0657, 0.8913], ["Ga", 0.0033, 0.8114, 0.5509], ["N", 0.143, 0.2154, 0.661], ["O", 0.3853, 0.3814, 0.9724], ["N", 0.5009, 0.887, 0.3068], ["N", 0.8509, 0.0726, 0.5935], ["N", 0.9934, 0.2619, 0.2613], ["B", 0.8027, 0.4825, 0.4895], ["O", 0.7222, 0.2707, 0.7075], ["Ga", 0.5305, 0.6861, 0.9286], ["N", 0.2099, 0.7154, 0.7926], ["B", 0.454, 0.9134, 0.2012], ["B", 0.5986, 0.8399, 0.31], ["Ga", 0.3935, 0.5812, 0.1776], ["O", 0.935, 0.3631, 0.6743], ["O", 0.2512, 0.3254, 0.3079], ["O", 0.3745, 0.4319, 0.2087], ["Ga", 0.1508, 0.506, 0.0439], ["O", 0.2139, 0.5001, 0.9045], ["N", 0.7444, 0.2649, 0.9118], ["O", 0.596, 0.2297, 0.3001], ["B", 0.7392, 0.6412, 0.9873], ["O", 0.0549, 0.203, 0.0194], ["O", 0.8763, 0.0685, 0.1427], ["O", 0.7965, 0.5821, 0.4436], ["B", 0.3992, 0.0897, 0.0973], ["B", 0.0209, 0.6873, 0.979], ["N", 0.1652, 0.4316, 0.5254], ["N", 0.0987, 0.1205, 0.475], ["B", 0.9025, 0.5796, 0.8739], ["Ga", 0.1671, 0.096, 0.9605], ["O", 0.4299, 0.0133, 0.8144], ["Ga", 0.3425, 0.6695, 0.7351], ["N", 0.1638, 0.3603, 0.0911], ["Ga", 0.3332, 0.3275, 0.0961], ["O", 0.4409, 0.0224, 0.1827], ["Ga", 0.8154, 0.3114, 0.596], ["O", 0.5526, 0.2632, 0.539], ["B", 0.3618, 0.8301, 0.0351], ["B", 0.9173, 0.9702, 0.1509], ["B", 0.1229, 0.1609, 0.5677], ["N", 0.771, 0.4053, 0.262], ["O", 0.7219, 0.7083, 0.0709], ["O", 0.2203, 0.6491, 0.4338], ["N", 0.388, 0.1958, 0.1381], ["Ga", 0.6047, 0.164, 0.4317], ["O", 0.4162, 0.8035, 0.7026], ["O", 0.0228, 0.9595, 0.0866], ["N", 0.0573, 0.6275, 0.075], ["N", 0.0318, 0.7977, 0.9625], ["B", 0.2384, 0.8681, 0.4756], ["Ga", 0.0906, 0.6446, 0.7407], ["O", 0.2811, 0.9508, 0.4129], ["B", 0.7333, 0.2681, 0.8089], ["Ga", 0.0108, 0.6132, 0.2283], ["O", 0.4597, 0.9206, 0.5587], ["B", 0.2429, 0.6708, 0.3264], ["Ga", 0.9115, 0.3755, 0.3188], ["O", 0.6058, 0.4621, 0.373], ["Ga", 0.7343, 0.6762, 0.2135], ["O", 0.8871, 0.4122, 0.4693], ["Ga", 0.1184, 0.3445, 0.2444], ["N", 0.2803, 0.1364, 0.8699], ["O", 0.0581, 0.4883, 0.7326], ["N", 0.0454, 0.4777, 0.293], ["O", 0.3436, 0.6681, 0.2851], ["O", 0.3681, 0.4549, 0.3976], ["O", 0.1275, 0.868, 0.4705], ["O", 0.7681, 0.219, 0.4926], ["N", 0.6714, 0.3744, 0.0783], ["O", 0.5984, 0.7923, 0.8518], ["B", 0.7525, 0.3587, 0.1608], ["B", 0.459, 0.29, 0.5999], ["B", 0.6749, 0.4703, 0.2905], ["O", 0.3946, 0.0403, 0.9997], ["Ga", 0.5827, 0.4084, 0.5043], ["Ga", 0.3131, 0.4698, 0.5361], ["O", 0.2472, 0.3738, 0.7608], ["Ga", 0.0847, 0.5181, 0.439], ["O", 0.3949, 0.2248, 0.6538], ["O", 0.4238, 0.8376, 0.1292], ["N", 0.876, 0.6677, 0.2804], ["O", 0.7242, 0.4408, 0.5589], ["O", 0.1531, 0.695, 0.2615], ["O", 0.8757, 0.5051, 0.798], ["B", 0.3971, 0.8422, 0.5988], ["Ga", 0.2732, 0.2173, 0.7413], ["Ga", 0.9429, 0.198, 0.1391], ["Ga", 0.1836, 0.8098, 0.8997]]}, "structure_after_r2scan": {"lattice_angstrom": [[12.397, 0.359, -0.424], [0.359, 12.606, 0.006], [-0.424, 0.006, 12.367]], "sites_fractional": [["O", 0.6928, 0.1121, 0.4541], ["O", 0.8846, 0.8826, 0.1716], ["N", 0.2924, 0.7846, 0.5439], ["Ga", 0.3545, 0.5111, 0.9594], ["O", 0.9782, 0.0277, 0.5814], ["B", 0.91, 0.6366, 0.4004], ["B", 0.9189, 0.108, 0.5527], ["O", 0.4041, 0.6014, 0.8573], ["O", 0.0975, 0.9821, 0.2444], ["O", 0.9619, 0.6384, 0.8754], ["O", 0.8278, 0.2832, 0.1105], ["B", 0.1044, 0.2892, 0.0164], ["B", 0.7427, 0.1985, 0.4908], ["O", 0.0937, 0.9596, 0.9037], ["B", 0.1139, 0.9949, 0.1395], ["B", 0.0329, 0.9044, 0.9748], ["O", 0.6631, 0.5523, 0.2206], ["B", 0.3444, 0.405, 0.3195], ["N", 0.7033, 0.7928, 0.2748], ["Ga", 0.1732, 0.012, 0.3665], ["B", 0.7365, 0.3021, 0.0244], ["O", 0.9869, 0.7934, 0.6452], ["O", 0.3377, 0.855, 0.916], ["O", 0.1923, 0.038, 0.0918], ["O", 0.8292, 0.5312, 0.9424], ["B", 0.9854, 0.4659, 0.7146], ["N", 0.3336, 0.5977, 0.6054], ["O", 0.899, 0.8927, 0.422], ["Ga", 0.359, 0.1818, 0.3279], ["O", 0.6493, 0.5751, 0.9669], ["O", 0.2603, 0.5732, 0.0789], ["O", 0.1116, 0.3094, 0.9082], ["B", 0.2877, 0.6711, 0.5283], ["Ga", 0.4375, 0.9203, 0.4099], ["Ga", 0.5993, 0.4921, 0.0836], ["O", 0.0087, 0.638, 0.4536], ["O", 0.4672, 0.3672, 0.5793], ["N", 0.2259, 0.8138, 0.0467], ["Ga", 0.1346, 0.3396, 0.6197], ["B", 0.1712, 0.3818, 0.8573], ["Ga", 0.4581, 0.8783, 0.8369], ["Ga", 0.8506, 0.8336, 0.3018], ["Ga", 0.1767, 0.7029, 0.1105], ["N", 0.4707, 0.5736, 0.0633], ["O", 0.4512, 0.0609, 0.397], ["B", 0.3752, 0.0688, 0.9097], ["Ga", 0.9935, 0.8815, 0.5359], ["N", 0.1946, 0.1958, 0.6135], ["O", 0.3696, 0.3707, 0.9843], ["N", 0.4976, 0.8566, 0.2863], ["N", 0.8594, 0.1972, 0.5263], ["N", 0.0134, 0.2623, 0.2766], ["B", 0.851, 0.4983, 0.5043], ["O", 0.7981, 0.2662, 0.7282], ["Ga", 0.5175, 0.6634, 0.9472], ["N", 0.1876, 0.714, 0.7871], ["B", 0.4346, 0.8973, 0.1883], ["B", 0.6019, 0.8239, 0.2823], ["Ga", 0.3869, 0.5713, 0.1808], ["O", 0.9955, 0.3641, 0.6676], ["O", 0.2689, 0.3285, 0.3213], ["O", 0.375, 0.4269, 0.2147], ["Ga", 0.1353, 0.4981, 0.0383], ["O", 0.1845, 0.4816, 0.8993], ["N", 0.7369, 0.2726, 0.9205], ["O", 0.4863, 0.2555, 0.3818], ["B", 0.7566, 0.597, 0.9933], ["O", 0.0533, 0.1973, 0.035], ["O", 0.8865, 0.0738, 0.1589], ["O", 0.8247, 0.5903, 0.4447], ["B", 0.3785, 0.0838, 0.1235], ["B", 0.998, 0.6936, 0.9698], ["N", 0.1891, 0.4245, 0.5216], ["N", 0.2369, 0.1332, 0.4138], ["B", 0.9066, 0.5463, 0.874], ["Ga", 0.1599, 0.0854, 0.9525], ["O", 0.4407, 0.0215, 0.8362], ["Ga", 0.3216, 0.6671, 0.739], ["N", 0.1562, 0.3578, 0.0971], ["Ga", 0.3299, 0.315, 0.1073], ["O", 0.3882, 0.9965, 0.1955], ["Ga", 0.8472, 0.328, 0.6074], ["O", 0.5201, 0.1788, 0.6045], ["B", 0.3323, 0.8368, 0.0257], ["B", 0.9194, 0.9738, 0.1425], ["B", 0.2177, 0.1645, 0.5148], ["N", 0.7795, 0.396, 0.275], ["O", 0.787, 0.6642, 0.0711], ["O", 0.2296, 0.6404, 0.4302], ["N", 0.3568, 0.1838, 0.1735], ["Ga", 0.5499, 0.1405, 0.4684], ["O", 0.4045, 0.7983, 0.7123], ["O", 0.0162, 0.9647, 0.0728], ["N", 0.0456, 0.6264, 0.066], ["N", 0.014, 0.8005, 0.9561], ["B", 0.2352, 0.8583, 0.4706], ["Ga", 0.0573, 0.6856, 0.7163], ["O", 0.287, 0.9014, 0.3857], ["B", 0.7695, 0.2723, 0.8242], ["Ga", 0.0144, 0.6126, 0.2221], ["O", 0.4598, 0.8822, 0.5524], ["B", 0.2439, 0.6637, 0.3241], ["Ga", 0.9282, 0.3806, 0.3226], ["O", 0.6126, 0.4624, 0.3725], ["Ga", 0.7538, 0.6643, 0.2123], ["O", 0.9317, 0.4267, 0.4664], ["Ga", 0.1275, 0.3477, 0.2494], ["N", 0.2719, 0.1245, 0.874], ["O", 0.0319, 0.5491, 0.6749], ["N", 0.0523, 0.4797, 0.2916], ["O", 0.3415, 0.6632, 0.2815], ["O", 0.387, 0.4595, 0.4032], ["O", 0.1328, 0.9067, 0.4739], ["O", 0.6913, 0.2965, 0.508], ["N", 0.6671, 0.3613, 0.0956], ["O", 0.5584, 0.7861, 0.9008], ["B", 0.7581, 0.3499, 0.174], ["B", 0.4649, 0.2669, 0.6375], ["B", 0.6863, 0.4684, 0.3003], ["O", 0.4046, 0.0609, 0.0195], ["Ga", 0.5539, 0.3646, 0.4557], ["Ga", 0.3343, 0.4606, 0.5443], ["O", 0.2099, 0.3504, 0.7622], ["Ga", 0.0916, 0.5133, 0.4444], ["O", 0.404, 0.2688, 0.7238], ["O", 0.4223, 0.835, 0.0988], ["N", 0.8936, 0.6766, 0.2877], ["O", 0.8037, 0.4701, 0.5933], ["O", 0.1507, 0.6865, 0.2569], ["O", 0.9296, 0.4654, 0.8066], ["B", 0.3907, 0.8241, 0.6031], ["Ga", 0.282, 0.2057, 0.7503], ["Ga", 0.9555, 0.1962, 0.1559], ["Ga", 0.1788, 0.8134, 0.8933]]}, "run_times": ["r²SCAN and HSE06 on the channel's crystal in our DFT code (8 atoms): 44 s on 16 vCPUs (Intel Xeon).", "melt, quench and vibrations of the glass with PET-MAD, 6 runs (134 atoms): 4,200 to 6,665 s each on 4 vCPUs (AMD EPYC).", "r²SCAN relaxation of the glass in our DFT code, 6 runs (134 atoms): 223 to 1,014 s each on 16 vCPUs (AMD EPYC, Intel Xeon).", "levels of the glass in our DFT code, once with HSE06 and twice with dielectric-dependent PBE0, 6 runs (134 atoms): 351 to 719 s each on 16 vCPUs (AMD EPYC, Intel Xeon).", "melt and quench of the insulator on the channel with PET-MAD, 10 runs (268 atoms): 950 to 1,632 s each on 16 vCPUs (AMD EPYC, Intel Xeon).", "r²SCAN relaxation of the stack in our DFT code, 10 runs (268 atoms): 263 to 537 s each on 16 vCPUs (AMD EPYC, Intel Xeon)."]}